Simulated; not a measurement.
{"formula": "Hf2Rh2Sn", "space_group": "P4/mbm", "property": "optical response and colour of a metal", "method": {"name": "r²SCAN", "program": "dft", "known_error": "In our tests on 21 metals, its reflectance near 633 nm missed the measured one by 4 percentage points in the median, but by 19 to 28 in copper, TiN and AuAl₂, and in an earlier test by 38 in VN."}, "notes": ["The spectrum is that of independent particles, without local fields or spin–orbit coupling. The free electrons' damping isn't calculated, but taken as 0.1 eV. The transitions between bands are smeared by 0.1 eV, and their lifetimes, which would smooth peaks and dips, are left out.", "A reflectance is a flat surface's at normal incidence, and the colour is that of its mirror reflection in daylight. They and ε are means over polarisations. The film is free-standing and has that mean ε, and the sunlight is AM1.5G. The sphere is far smaller than the wavelength, and a value for a range is a mean over photon energy. The dip is the lowest clear local minimum from 390 to 750 nm, and its place is only rough.", "The lowest plasmon is taken as the first energy at which ε₁ rises through zero with an ε₂ under 2, or under 5 if that zero is sharp. The strongest peak of energy loss can lie far higher. Over 8 eV ε₁ often grazes zero, so the plasmon can be many eV wide, and another zero could have counted. Its energy hasn't been tested against measurement."], "structure": {"cell": {"a": 7.567, "c": 3.202}, "sites": [["Hf", "4g", 0.1635, 0.6635, 0], ["Rh", "4h", 0.3685, 0.8685, 0.5], ["Sn", "2b", 0, 0, 0.5]], "relaxed_in": "r²SCAN", "starting_structure": "a calculated one from the Open Quantum Materials Database"}, "values": {"unscreened_plasma_energy_of_free_electrons_eV": 3.29, "least_unscreened_plasma_energy_over_polarisations_eV": 2.66, "polarisation_of_plasmon_and_onset": "along c", "lowest_plasmon_eV": 15.92, "interband_onset_eV": null, "reflectance_percent": {"450 nm": 48, "550 nm": 48, "633 nm": 50, "650 nm": 51}, "permittivity_at_633_nm": {"ε1": 4.0, "ε2": 16}, "dip_in_reflectance": {"wavelength_nm": 450, "reflectance_percent": 48}, "interband_ε2": {"0.5 eV": 51, "0.75 eV": 51, "1 eV": 45, "1.25 eV": 45, "1.5 eV": 27, "2 eV": 16, "3 eV": 19, "5 eV": 12}, "colour_CIELAB": {"L*": 75, "a*": 0, "b*": 0, "C*": 0}, "sunlight_absorbed_by_an_opaque_piece_percent": 42, "daylight_through_a_10_nm_film_percent": 24, "width_of_hyperbolic_range_eV": 0.0, "absorption_of_a_small_sphere_in_water_um2_per_um3": {"400 to 700 nm": 12, "700 to 1350 nm": 4.6}, "mean_interband_ε2_from_800_to_2500_nm": 45}, "ground_state": {"method": "r²SCAN", "program": "dft", "energy_above_hull_meV_per_atom": 32, "magnetic_order": "none"}, "notes_on_the_results": {"notes": ["The free electrons' plasma energy is 3.29 eV (2.7 across c and 4.3 along c). The plasmon is given for light polarised along c, where the crystal conducts best. That polarisation's ε₁ first rises through zero at 2.22 eV, but with an ε₂ of 12 that is too damped to count as a plasmon. The lowest zero that is sharp, or has little loss, is the plasmon at 15.92 eV.", "Up to 8 eV, the mean ε₂ of the transitions between bands has a local peak of 21 at 2.4 eV. For light polarised along c, the ε₂ of the transitions between bands is already over 1 at 0.3 eV, the lowest energy that is looked at, so no onset is given. A clear window, in which it stays under 1 just above the plasmon, is looked for only where the plasmon lies under 5 eV.", "At 633 nm, by axis, ε is 8.9 + 17i across c and −5.8 + 13i along c. Depending on the polarisation, it reflects 46% across c and 58% along c, a contrast of 12 points.", "The absorption of a small sphere of it in water has no strong, clear peak between 0.5 and 5 eV, but rises to 42 μm² per μm³ by 5 eV. The sphere's plasmon needs ε₁ near −3.5 and a small ε₂.", "From 0.33 eV to 1.30 eV, ε₁ is negative for one polarisation and positive for another, and that is the widest of several such stretches. But to count as hyperbolic it has to be larger in size than ε₂ in both, and no such range is 0.05 eV wide. Within that stretch it comes nearest at 0.53 eV, where ε is 40 + 43i across c and −94 + 84i along c."]}, "run_times": {"this_property": ["r²SCAN single point with independent-particle optics (10 atoms, 350 k-points, 175-point k-mesh for the optics, 196 bands, k·p interpolation between the k-points): 2.2 min on 4 vCPUs (AMD EPYC)."]}}